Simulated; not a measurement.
{"formula": "Rb2Cu3NpF12", "space_group": "C2", "property": "relaxed structure and formation energy", "method": {"name": "r²SCAN+U+rVV10 (U = 3 eV on Cu)", "program": "dft", "known_error": "On oxides, oxysalts and halides of mono- and divalent Cu in our tests, each left out of the fit of its elements' energies, it missed measured formation enthalpies by 0.02 eV per atom on average."}, "notes": ["A learned potential took the relaxation's first steps, and DFT finished it. No distortion of lower symmetry was looked for, except any that an order of spins or orbitals brings, so the crystal may be unstable against one.", "The values with spin–orbit coupling rest on a further run, with no atom moved and the spins started along c. All the others leave it out. With Pa to Cm we haven't tested the coupling's effect on the formation energy against measurement, and it can differ much between functionals and between programs.", "The hull is built from a list of measured and predicted phases of these elements, in the same method. Most of those were relaxed by a learned potential and then loosely by DFT, which in a few left the potential's cell as it was.", "The energies of the metals with a U, and of O₂, F₂ and Cl₂, each have a shift that is fitted to measured formation enthalpies.", "A label such as Cu1 counts that element's sites, in the structure's order.", "The formation energy is relative to bcc Rb, Cu's fitted energy, α-Np and F₂'s fitted energy.", "Our list of phases has no other structure of this formula, so none was compared.", "A partly filled 5f shell has several states in r²SCAN, and a calculation can end in one that is up to 0.1 eV per atom above the lowest, with another gap and another ranking of the magnetic orders. An order of the 5f electrons can distort a crystal far more here than it really does: in our tests it strained a cubic one by 3.5%.", "The moments on neptunium are the spins alone, without the orbital moment, which opposes the spin and is usually as large or larger. The real moments on neptunium, and their order, may be quite different, or they may vanish.", "Neptunium has no stable isotope, so this crystal is radioactive.", "Its gap is called direct or indirect in the zone of the magnetic cell, which is twice as large as the crystal's primitive cell and folds its bands. r²SCAN puts the filled 5f levels of neptunium too high and the empty ones too low, so the real gap may be much wider than r²SCAN's, as it was by 1.5 to 2 eV in our tests of three dioxides.", "With spin–orbit coupling a gap in r²SCAN+U+rVV10 is usually too narrow, so it needn't be nearer the real one than the gap without.", "r²SCAN+U+rVV10 can choose the wrong magnetic order, or give one to a crystal that really has none."], "caution": "Some of these results are doubtful; see the notes after them.", "values": {"formation_energy_eV_per_atom": -2.707, "energy_above_hull_meV_per_atom": 68, "band_gap_eV": 1.46, "gap_is_direct": true, "least_direct_gap_eV": 1.46, "density_g_per_cm3": 4.95, "volume_Å3_per_atom": 15.42, "magnetic_order": "antiferromagnetic", "kind_of_order_is_decided_in_this_method": false, "net_moment_μB_per_formula_unit": 0.0, "formation_energy_with_spin_orbit_eV_per_atom": -2.707, "band_gap_with_spin_orbit_eV": 1.25, "dimensions_of_bonding": 3, "is_polar": true, "nearest_neighbours_Å": {"Cu–F": 1.88, "Np–F": 2.2, "Rb–F": 2.9}, "neighbours": {"Rb": "11 F at 2.90 to 3.39 Å [3 more F at 3.75 to 3.84 Å]", "Cu1 and Cu2": "6 F (4 at 1.88 to 1.91 and 2 at 2.25 to 2.29 Å)", "Np": "6 F at 2.20 Å", "F1": "2 Cu at 1.90 and 1.91 Å (134° apart) and 1 Rb at 3.12 Å", "F2 and F6": "2 Cu at 1.88 to 1.90 Å (140 to 143° apart) and 2 Rb at 3.03 to 3.39 Å", "F3 and F5": "1 Np at 2.20 Å, 1 Cu at 2.28 to 2.29 Å and 2 Rb at 2.94 to 3.29 Å", "F4": "1 Np at 2.20 Å, 1 Cu at 2.25 Å and 2 Rb at 2.90 and 3.32 Å"}, "shortest_distances_of_other_pairs_Å": {"Cu–Cu": 3.52, "Cu–Np": 3.71, "Rb–Cu": 3.93}, "lowest_mixture_of_other_formulas": [{"formula": "RbCuF3", "space_group": "I4/mcm", "share_of_atoms": 0.463, "formation_energy_eV_per_atom": -2.426, "structure_is_from": "the Materials Project"}, {"formula": "RbNp3F13", "space_group": "Pmc2_1", "share_of_atoms": 0.315, "formation_energy_eV_per_atom": -3.921, "structure_is_by_analogy": true}, {"formula": "CuF2", "space_group": "P2_1/c", "share_of_atoms": 0.222, "formation_energy_eV_per_atom": -1.88, "structure_is_from": "the Materials Project"}], "energy_above_that_mixture_meV_per_atom": 68}, "structure": {"cell": {"a": 12.266, "b": 7.12, "c": 7.573, "beta": 122.95}, "sites": [["Rb", "4c", 0.1088, 0, 0.3237], ["Cu", "2a", 0, 0.5291, 0], ["Cu", "4c", 0.2442, 0.2834, 0.9866], ["Np", "2b", 0, 0.5354, 0.5], ["F", "4c", 0.0728, 0.3394, 0.9171], ["F", "4c", 0.0966, 0.7255, 0.9828], ["F", "4c", 0.1146, 0.5691, 0.3575], ["F", "4c", 0.1247, 0.7805, 0.6602], ["F", "4c", 0.1355, 0.2967, 0.6293], ["F", "4c", 0.215, 0.0349, 0.0398]], "relaxed_in": "r²SCAN+U+rVV10 (U = 3 eV on Cu)", "before_relaxation": {"source": "a calculated one from the Alexandria database", "space_group": "R-3m", "cell": {"a": 7.274, "c": 21.51}, "sites": [["Rb", "6c", 0, 0, 0.4126], ["Cu", "9d", 0.5, 0, 0.5], ["Np", "3a", 0, 0, 0], ["F", "18h", 0.1331, 0.8669, 0.1798], ["F", "18h", 0.1409, 0.8591, 0.9463]]}}, "notes_on_the_results": {"notes": ["The crystal's relaxation began in space group R-3m with 18 atoms in the primitive cell, and didn't keep that symmetry.", "Through its 6 F, each Cu shares corners with 4 Cu (Cu–F–Cu 134 to 143°) and 2 Np. Through its 6 F, Np shares corners with 6 Cu. That count leaves out Rb.", "The magnetic order is undecided, since the lowest states are too close to rank with confidence.", "Occupations of the d shells' natural orbitals, out of 1 for each spin, with U = 3 eV on Cu: Cu1, majority 1.00 × 2, 0.99 × 3 and minority 1.00 × 2, 0.99 × 2, 0.21; Cu2, majority 1.00 × 2, 0.99 × 3 and minority 1.00 × 3, 0.99, 0.21.", "The electrons with a U may settle in several states, and this is the lowest that a search found in this cell.", "Its band edges weren't searched for again with spin–orbit coupling, so its gap with that may be too wide."]}, "run_times": {"relaxation_and_ground_state": ["The learned potential PET-OMat, first guess at the structure, which DFT may not use (18 atoms): 14 s on 4 vCPUs (AMD EPYC).", "r²SCAN+U+rVV10 single point, 8 runs (18 atoms): from 44 s (3×3×3 k-mesh, light settings) to 1.9 min (3×3×3 k-mesh, spin-polarised, light settings) on 4 vCPUs (Intel Xeon), summing to 10 min.", "r²SCAN+U+rVV10 single point, 22 runs (spin-polarised): from 29 s (18 atoms, 4×4×4 k-mesh, light settings) to 4.8 min (36 atoms, 100 k-points) on 16 vCPUs (Intel Xeon), summing to 30 min.", "r²SCAN+U+rVV10 search for the lowest filling of the orbitals, 3 runs (spin-polarised, light settings): from 99 s (36 atoms, 4 k-points) to 4.2 min (18 atoms, 2×2×2 k-mesh) on 4 vCPUs (Intel Xeon), summing to 8.0 min.", "r²SCAN+U+rVV10 relaxation, 5 runs (spin-polarised): from 3.3 min (18 atoms, 50 k-points, 11 steps) to 21 min (36 atoms, 18 k-points, 18 steps) on 16 vCPUs (Intel Xeon), summing to 45 min.", "r²SCAN+U+rVV10 single point with band energies, 3 runs (36 atoms, spin-polarised): from 2.1 min (12 k-points, bands at 13 k-points) to 8.4 min (100 k-points, bands at 54 k-points) on 16 vCPUs (Intel Xeon), summing to 16 min.", "r²SCAN+U+rVV10+SOC single point with band energies (36 atoms, 12 k-points, bands at 13 k-points): 12 min on 16 vCPUs (Intel Xeon).", "Together these used 29 vCPU-hours."]}}